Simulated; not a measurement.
{"formula": "Li3Tl3VCl8", "space_group": "R-3m", "property": "magnetic ground state among collinear orders", "method": {"name": "r²SCAN+U+rVV10 (U = 1 eV on V)", "program": "dft", "known_error": "On oxides and halides with a U in our tests, it told rightly whether a magnet has a net moment or is an antiferromagnet in 158 of 184, missed measured ordered moments by 0.3 μB on average, and gave an order to 10 of 11 that really have none. Its competing phases and elements may have used any of our builds. Put on one zero, their energies agreed within 0.13 meV per atom in nine of ten, but about one magnetic run in fifty ended in another state."}, "notes": ["The moments are spins alone, and a site's is that within a sphere whose radius is about 0.4 of its atom's shortest bond.", "The values with spin–orbit coupling rest on a further run, with no atom moved and the spins started along c. All the others leave it out.", "In our tests on five chlorides and bromides, the gap in r²SCAN with a U was up to 1.5 eV too narrow.", "With spin–orbit coupling a gap in r²SCAN+U+rVV10 is usually too narrow, so it needn't be nearer the real one than the gap without."], "caution": "Some of these results are doubtful; see the notes after them.", "structure": {"cell": {"a": 7.494, "c": 22.036}, "sites": [["Li", "9d", 0.5, 0, 0.5], ["Tl", "9e", 0.5, 0, 0], ["V", "3b", 0, 0, 0.5], ["Cl", "6c", 0, 0, 0.2294], ["Cl", "18h", 0.163, 0.837, 0.5623]], "relaxed_in": "r²SCAN+U+rVV10 (U = 1 eV on V)", "starting_structure": "a calculated one from the Alexandria database"}, "values": {"magnetic_order": "ferromagnetic", "kind_of_order_is_decided_in_this_method": false, "net_moment_μB_per_formula_unit": 3.0, "magnetisation_T": 0.098, "site_moments_μB": {"V": 2.52}, "with_spin_orbit": {"sizes_of_spin_moments_μB": {"V": 2.52}, "net_spin_moment_μB_per_formula_unit": 3.0}, "without_it_on_the_same_k_points": {"sizes_of_spin_moments_μB": {"V": 2.52}, "net_spin_moment_μB_per_formula_unit": 3.0}, "list_of_orders": [{"order": "spins opposed in 2/3 of the V–V pairs at 7.49 Å and 1/3 at 8.52 Å", "energy_meV_per_magnetic_atom": -0.2}, {"order": "spins opposed in 2/3 of the V–V pairs at 7.49 Å and 2/3 at 8.52 Å", "energy_meV_per_magnetic_atom": -0.2}, {"order": "parallel spins", "energy_meV_per_magnetic_atom": 0}, {"order": "spins opposed in none of the V–V pairs at 7.49 Å and all at 8.52 Å", "energy_meV_per_magnetic_atom": 0.0}]}, "ground_state": {"method": "r²SCAN+U+rVV10", "program": "dft", "energy_above_hull_meV_per_atom": 51}, "notes_on_the_results": {"notes": ["By their coarse meshes of k-points, the list's energies can be several meV off.", "The magnetic order is undecided, since the lowest states are too close to rank with confidence. One of them has opposed spins and no net moment, and the values are for another. The spins lie 7.5 Å or more apart and hardly couple, so they would be paramagnetic at all but the lowest temperatures.", "No state is clearly lower than this one, of those found from five collinear starts. The list's distances and energies, per V, are from rougher runs with fewer k-points, on the structure relaxed from parallel spins. With the full k-points, and relaxed only where that promised a gain, the best other state lies 0.2 meV per V lower. That is so slight that parallel spins are shown by convention. In the rougher runs, an opposed order at 0.0 meV per V has a gap in r²SCAN+U+rVV10 that is 0.05 eV wider than parallel spins'. The list leaves out the state without moments, which lies at +3093."]}}